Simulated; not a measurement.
{"formula": "Fe3Pd2", "space_group": "P4/mmm", "property": "magnetic moments under pressure", "method": {"name": "r²SCAN, from cells of slightly less and more volume with the shape and atoms relaxed, at 0 K", "program": "dft", "known_error": "In our tests of r²SCAN on three strongly magnetic metals, the net moment's fall with pressure was within 12% of the measured one in two of them, but three times too small in YFe₂, and in 29 crystals whose d ln m/d ln V was 1 or more, another meta-GGA found no magnetic order in half, and typically differed by a factor of two in the rest."}, "notes": ["The remaining notes are on the crystal's structure and ground state.", "r²SCAN puts the magnetic metals Cr, Fe and Co too low in energy beside many of their compounds, so one that has been made can seem unstable, most of all where that element is among its competing phases.", "r²SCAN can give a metal moments that are too large, or that the real one lacks, and can choose the wrong order."], "caution": "Some of these results are doubtful; see the notes after them.", "values": {"log_moment_slope_with_log_volume": 0.37, "hydrostatic_bulk_modulus_GPa": 176}, "structure": {"cell": {"a": 2.739, "c": 17.825}, "sites": [["Fe", "1a", 0, 0, 0], ["Fe", "1d", 0.5, 0.5, 0.5], ["Fe", "2g", 0, 0, 0.2071], ["Fe", "2g", 0, 0, 0.4123], ["Pd", "2h", 0.5, 0.5, 0.1031], ["Pd", "2h", 0.5, 0.5, 0.3119]], "relaxed_in": "r²SCAN", "starting_structure": "a guess, made by putting other elements into another crystal's structure, and relaxing or resizing it with learned potentials"}, "ground_state": {"method": "r²SCAN", "program": "dft", "energy_above_hull_meV_per_atom": 13, "magnetic_order": "ferromagnetic"}, "notes_on_the_results": {"notes": ["With 2% less and more volume (steps of 0.02 in ln V), and the shape and atoms relaxed, in the same magnetic order, the pressure changes by +3.69 and −3.35 GPa, which is a bulk modulus of 176 GPa. Each 1% of volume changes a by 0.34% and c by 0.32%.", "The integral of the spin density's size, which is 2.16 μB per atom, changes by −0.75% when squeezed and by +0.73% when stretched, so d ln m/d ln V is 0.37. The net moment changes by −0.065 and +0.064 μB per formula unit.", "Its elastic constants didn't settle whether the structure is mechanically stable, and these results are for it with its symmetry kept."]}, "run_times": {"this_property": ["r²SCAN relaxation in a fixed cell, 7 runs (10 atoms, 676 k-points, spin-polarised): from 20 s (2 steps) to 31 s (3 steps) on 16 vCPUs (AMD EPYC), summing to 2.8 min."]}}